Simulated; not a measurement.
{"title": "The residual resistivity of Al3Sc (L12) with vacancies on sites of Al, 2.9 for each 100 of all its sites, which is 4% of its Al sites", "composition, at.%": {"Sc": 25.7, "Al": 74.3}, "the perfect crystal": "Al3Sc (L12), Pm-3m (221)", "series": ["The residual resistivity of Al3Sc (L12) with vacancies on sites of Al", "The residual resistivity of Al3Sc (L12) with defects, about 3 for each 100 of all the crystal's sites", "The residual resistivity of aluminides with vacancies on sites of Al, about 3 for each 100 of all the crystal's sites"], "method": "The Kubo–Greenwood formula, summed by our own script on the levels and velocities of plane-wave PAW DFT in VASP 6.6.1, in r²SCAN, PBEsol and LDA, all on structures that PBEsol relaxed at 400 eV on 2×2×2 k-points. Each method has one self-consistent run on each cell, on 8 other inequivalent k-points, at 400 eV, with a Gaussian smearing of 0.1 eV and the PBE PAW datasets Al and Sc_sv. The runs have no spin, and no moments were tried. A periodic cell conducts perfectly by itself, so each one's conductivity, as a mean over directions, was summed with an added scattering rate η of 0.1 to 0.5 eV (a Lorentzian's half width), and fitted to 1/(ρ + aη) + cη. The result is the cells' mean ρ, and the extrapolation is our own. The atoms are at rest, so it leaves out phonons, as well as grain boundaries, surfaces, spin–orbit coupling and localisation beyond the cell.", "structures found by": "Three supercells of different shapes each had 52 Sc and 156 Al sites. In each, 6 random Al atoms were taken out. Each cell was shaken and relaxed on the learned potential PET-MAD, and PBEsol then relaxed its atoms and its cell. The disorder is frozen in, and wasn't annealed. We didn't calculate whether the crystal would hold so much, or would hold it in this form, so a real film may instead have other defects, clusters or a second phase.", "our tests": "We compared about 680 of our results with about 3 defects for each 100 sites, in PBEsol, with the dilute limit by another method and program, which they needn't match exactly. In hosts with ample carriers, about 530 defects with no spin gave a median of 0.99 times that limit, with four fifths between 0.78 and 1.22 times, and all between 0.3 and 2.5. Another 70 weak scatterers, whose limit is under 5 µΩ·cm, gave 0.8 to 2.3 times, and 34 that were run with spin 0.2 to 1.9. In semimetals and other hosts with few carriers, 46 gave 0.1 to 3.3 times. That leaves out the cases that we call unresolved and ten whose guests lay in another place, and no larger amount was compared. The functionals share these errors, so their spread is no bound on them.", "lab check": "This method narrowly passed its lab check on crystals. r²SCAN (or PBEsol, for three with moments) was off by a factor of 1.32 on average, where our limit for passing is 1.35, against the measured residual resistivities of 21 crystals with 2 to 26% of vacancies or solutes. It gave 0.6 to 1.3 times the measured value, but 3.5 times for one nitride whose perfect crystal is unstable. It put in the right order all ten pairs that differ only in amount, and whose measured values differ by over 20%. None had interstitials or exchanged atoms, and none was of NiAl, TiN, Ru, Mo, Rh or Ir.", "results": {"r²SCAN": {"the residual resistivity, in µΩ·cm": 29.7, "the same from each cell alone, µΩ·cm": [26.3, 28.2, 34.6], "the same from η of 0.2 to 0.6 eV, µΩ·cm": 33.5, "the same for the perfect crystal, which should give zero, µΩ·cm": 0.2, "states at the Fermi level, per eV and atom": 0.31, "the perfect crystal's states there": 0.29}, "PBEsol": {"the residual resistivity, in µΩ·cm": 29.6, "the same from each cell alone, µΩ·cm": [25.7, 28.2, 35.1], "the same from η of 0.2 to 0.6 eV, µΩ·cm": 33.9, "the same for the perfect crystal, which should give zero, µΩ·cm": 0.3, "states at the Fermi level, per eV and atom": 0.33, "the perfect crystal's states there": 0.31}, "LDA": {"the residual resistivity, in µΩ·cm": 29.9, "the same from each cell alone, µΩ·cm": [25.7, 28.4, 35.5], "the same from η of 0.2 to 0.6 eV, µΩ·cm": 34.2, "the same for the perfect crystal, which should give zero, µΩ·cm": 0.3, "states at the Fermi level, per eV and atom": 0.33, "the perfect crystal's states there": 0.31}}, "the methods' range, as % of their mean": 1, "the resistivity over the number of defects for each 100 of all the sites, µΩ·cm": {"r²SCAN": 10, "PBEsol": 10, "LDA": 10}, "each element's rough share of the states at the Fermi level within the atoms' spheres, in r²SCAN, %": {"Sc": 72, "Al": 28}, "the relaxed cells, in PBEsol": {"density, g/cm³": 3.03, "the perfect crystal's density, g/cm³": 3.09, "swelling over the perfect crystal with as many sites, % by volume (unsure by 0.5 points or more)": -0.5, "the largest principal strain of any cell against the perfect crystal, at equal volumes, % (unsure by up to 2 points)": 0.3, "rms move of the atoms from their sites, Å": 0.03, "shortest and typical distance from an atom of the first element to the nearest of the second, Å": {"Sc–Sc": [3.92, 4.05], "Sc–Al": [2.81, 2.87], "Al–Al": [2.8, 2.86]}}, "the first cell": {"vectors, Å": [[-0.004, 8.115, -12.226], [0.001, 12.177, 8.154], [16.296, -0.002, 0.004]], "atoms, Å": [["Al", 16.29, 10.15, -10.19], ["Al", 2.03, 8.1, -10.18], ["Al", 2.03, 2.03, 0.0], ["Al", 16.29, 6.12, -2.04], ["Al", 2.03, 4.07, -2.04], ["Al", 2.03, 6.1, -4.07], ["Al", 16.29, 6.13, 2.03], ["Al", 2.03, 4.07, 2.03], ["Al", 2.03, 6.14, -0.01], ["Al", 0.0, 10.16, -6.13], ["Al", 2.03, 8.12, -6.12], ["Al", 2.03, 10.15, -8.15], ["Al", 16.29, 10.18, -2.02], ["Al", 2.03, 8.16, -2.04], ["Al", 2.03, 10.18, -4.1], ["Al", 16.29, 10.14, 2.04], ["Al", 2.03, 8.16, 2.02], ["Al", 16.27, 10.14, 6.12], ["Al", 2.02, 16.2, -6.08], ["Al", 1.99, 10.14, 4.11], ["Al", 0.0, 14.21, -6.09], ["Al", 2.03, 12.2, -6.11], ["Al", 2.03, 6.1, 4.04], ["Al", 2.05, 12.17, -2.02], ["Al", 0.0, 14.17, 2.02], ["Al", 2.03, 12.14, 2.03], ["Al", 2.02, 14.15, -0.02], ["Al", 0.0, 2.02, -2.03], ["Al", 2.03, 12.17, 6.13], ["Al", 2.04, 14.19, 4.07], ["Al", 16.29, 18.21, -2.02], ["Al", 2.04, 16.18, -2.02], ["Al", 2.02, 18.22, -4.07], ["Al", 0.0, 6.08, -6.11], ["Al", 2.03, 16.22, 2.04], ["Al", 2.04, 6.06, -8.15], ["Al", 4.07, 10.15, -10.19], ["Al", 6.11, 8.11, -10.19], ["Al", 6.11, 2.03, 0.0], ["Al", 4.07, 6.1, -2.04], ["Al", 6.11, 4.06, -2.04], ["Al", 6.11, 6.09, -4.08], ["Al", 4.07, 6.1, 2.03], ["Al", 6.11, 4.07, 2.03], ["Al", 6.11, 6.09, 0.0], ["Al", 4.07, 10.15, -6.12], ["Al", 6.11, 8.12, -6.11], ["Al", 6.11, 10.15, -8.16], ["Al", 4.03, 10.16, -2.02], ["Al", 6.11, 8.12, -2.04], ["Al", 6.1, 10.15, -4.05], ["Al", 4.04, 10.14, 2.03], ["Al", 6.11, 8.12, 2.04], ["Al", 6.11, 10.14, 0.0], ["Al", 4.07, 10.14, 6.13], ["Al", 6.1, 16.24, -6.11], ["Al", 6.11, 10.15, 4.06], ["Al", 4.04, 14.21, -6.1], ["Al", 6.1, 12.17, -6.12], ["Al", 6.1, 14.21, -8.14], ["Al", 4.03, 14.19, -2.05], ["Al", 6.1, 12.18, -2.04], ["Al", 6.07, 14.2, -4.07], ["Al", 4.07, 14.19, 2.05], ["Al", 6.11, 12.17, 2.05], ["Al", 6.11, 14.2, 0.0], ["Al", 4.06, 2.03, -2.03], ["Al", 6.11, 12.17, 6.12], ["Al", 6.11, 14.2, 4.09], ["Al", 4.07, 18.25, -2.02], ["Al", 6.1, 16.22, -2.03], ["Al", 6.11, 18.26, -4.06], ["Al", 4.07, 6.08, -6.11], ["Al", 6.11, 16.22, 2.05], ["Al", 6.11, 6.08, -8.15], ["Al", 8.15, 10.15, -10.19], ["Al", 10.18, 8.11, -10.18], ["Al", 10.19, 2.04, 0.01], ["Al", 8.15, 6.1, -2.04], ["Al", 10.19, 4.07, -2.04], ["Al", 10.19, 6.09, -4.06], ["Al", 8.15, 6.1, 2.04], ["Al", 10.19, 4.07, 2.04], ["Al", 10.19, 6.14, 0.0], ["Al", 8.14, 10.15, -6.12], ["Al", 10.19, 8.12, -6.12], ["Al", 10.18, 10.15, -8.15], ["Al", 8.17, 10.15, -2.02], ["Al", 10.19, 8.15, -2.03], ["Al", 10.19, 10.15, -4.09], ["Al", 8.18, 10.15, 2.03], ["Al", 10.19, 8.16, 2.03], ["Al", 8.15, 10.15, 6.13], ["Al", 10.19, 16.23, -6.1], ["Al", 10.23, 10.15, 4.1], ["Al", 8.14, 14.21, -6.11], ["Al", 10.18, 12.18, -6.12], ["Al", 10.18, 6.1, 4.06], ["Al", 8.14, 14.19, -2.03], ["Al", 10.18, 12.14, -2.03], ["Al", 10.18, 14.19, -4.06], ["Al", 8.15, 14.19, 2.05], ["Al", 10.2, 12.14, 2.03], ["Al", 10.18, 14.15, 0.0], ["Al", 8.15, 2.03, -2.03], ["Al", 10.19, 12.17, 6.13], ["Al", 10.19, 14.19, 4.07], ["Al", 8.14, 18.26, -2.03], ["Al", 10.18, 16.22, -2.03], ["Al", 10.19, 18.26, -4.07], ["Al", 8.15, 6.08, -6.11], ["Al", 10.19, 16.22, 2.05], ["Al", 10.18, 6.07, -8.15], ["Al", 12.23, 10.15, -10.19], ["Al", 14.26, 8.11, -10.18], ["Al", 14.26, 2.03, 0.0], ["Al", 12.23, 6.11, -2.04], ["Al", 14.26, 4.07, -2.04], ["Al", 14.26, 6.09, -4.07], ["Al", 12.22, 6.13, 2.04], ["Al", 14.26, 4.08, 2.03], ["Al", 14.26, 6.15, 0.01], ["Al", 12.22, 10.15, -6.13], ["Al", 14.26, 8.12, -6.12], ["Al", 14.26, 10.15, -8.16], ["Al", 12.24, 10.15, -2.02], ["Al", 14.26, 8.15, -2.04], ["Al", 14.26, 10.16, -4.08], ["Al", 12.24, 10.15, 2.04], ["Al", 14.26, 8.19, 2.06], ["Al", 12.25, 10.14, 6.12], ["Al", 14.26, 16.26, -6.11], ["Al", 12.23, 14.21, -6.11], ["Al", 14.26, 12.17, -6.12], ["Al", 14.26, 6.14, 4.08], ["Al", 12.21, 14.18, -2.03], ["Al", 14.27, 12.19, -2.06], ["Al", 14.28, 14.2, -4.06], ["Al", 12.23, 14.17, 2.04], ["Al", 14.26, 12.09, 2.06], ["Al", 14.27, 14.14, 0.01], ["Al", 12.23, 2.02, -2.03], ["Al", 14.27, 12.14, 6.12], ["Al", 14.26, 14.16, 4.07], ["Al", 12.23, 18.24, -2.02], ["Al", 14.28, 16.17, -2.02], ["Al", 14.26, 18.24, -4.03], ["Al", 12.23, 6.08, -6.11], ["Al", 14.26, 16.22, 2.05], ["Al", 14.26, 6.06, -8.14], ["Sc", 0.0, 20.27, -4.05], ["Sc", 16.29, 4.04, -4.08], ["Sc", 16.29, 4.08, 0.0], ["Sc", 0.0, 8.1, -8.16], ["Sc", 0.01, 8.14, -4.09], ["Sc", 16.29, 8.19, -0.01], ["Sc", 0.0, 8.12, 4.09], ["Sc", 16.29, 12.19, -8.16], ["Sc", 0.02, 12.2, -4.08], ["Sc", 0.0, 12.11, 0.0], ["Sc", 0.0, 12.17, 4.09], ["Sc", 0.0, 16.2, -4.05], ["Sc", 0.0, 16.2, 0.01], ["Sc", 4.07, 20.28, -4.06], ["Sc", 4.07, 4.06, -4.07], ["Sc", 4.07, 4.07, 0.0], ["Sc", 4.07, 8.12, -8.15], ["Sc", 4.07, 8.13, -4.08], ["Sc", 4.09, 8.13, 0.0], ["Sc", 4.06, 8.13, 4.08], ["Sc", 4.07, 12.18, -8.16], ["Sc", 4.06, 12.18, -4.08], ["Sc", 4.09, 12.17, 0.01], ["Sc", 4.07, 12.16, 4.09], ["Sc", 4.07, 16.23, -4.06], ["Sc", 4.08, 16.21, 0.02], ["Sc", 8.14, 8.11, -12.22], ["Sc", 8.15, 4.05, -4.07], ["Sc", 8.15, 4.07, 0.0], ["Sc", 8.15, 8.11, -8.15], ["Sc", 8.15, 8.12, -4.08], ["Sc", 8.13, 8.13, 0.0], ["Sc", 8.16, 8.13, 4.09], ["Sc", 8.15, 12.18, -8.16], ["Sc", 8.13, 12.18, -4.09], ["Sc", 8.13, 12.16, 0.01], ["Sc", 8.16, 12.17, 4.09], ["Sc", 8.13, 16.23, -4.07], ["Sc", 8.15, 16.22, 0.01], ["Sc", 12.22, 8.11, -12.21], ["Sc", 12.23, 4.04, -4.07], ["Sc", 12.22, 4.09, 0.0], ["Sc", 12.22, 8.11, -8.15], ["Sc", 12.22, 8.12, -4.09], ["Sc", 12.23, 8.18, 0.0], ["Sc", 12.22, 8.13, 4.09], ["Sc", 12.22, 12.19, -8.16], ["Sc", 12.22, 12.17, -4.09], ["Sc", 12.22, 12.12, 0.0], ["Sc", 12.23, 12.16, 4.1], ["Sc", 12.22, 16.22, -4.05], ["Sc", 12.22, 16.2, 0.01]]}, "run_times": ["relaxations with the learned potential PET-MAD, and not DFT, 4 runs (202 to 208 atoms): 29 to 47 s each on 4 vCPUs (AMD EPYC).", "PBEsol relaxation, in VASP, 4 runs (202 to 208 atoms): 578 to 1,910 s each on 32 vCPUs (AMD EPYC, Intel Xeon).", "r²SCAN single point with optical matrix elements, in VASP, 6 runs (202 to 208 atoms): 1,644 to 2,821 s each on 32 vCPUs (AMD EPYC).", "PBEsol single point with optical matrix elements, in VASP, 6 runs (202 to 208 atoms): 818 to 2,054 s each on 32 vCPUs (AMD EPYC, Intel Xeon).", "LDA single point with optical matrix elements, in VASP, 6 runs (202 to 208 atoms): 1,162 to 2,988 s each on 32 vCPUs (AMD EPYC, Intel Xeon)."]}